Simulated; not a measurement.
{"formula": "K2Zn(H2P2O7)2·2H2O", "space_group": "P-1", "property": "relaxed structure and formation energy", "method": {"name": "r²SCAN", "program": "dft", "known_error": "On oxides and halides in our tests, it missed measured formation enthalpies by 0.07 eV per atom and volumes by 1% on average. Its competing phases and elements may have used any of our builds. Put on one zero, their energies agreed within 0.13 meV per atom in nine of ten, but about one magnetic run in fifty ended in another state."}, "notes": ["The hull is built from a list of measured and predicted phases of these elements, in the same method. Most of those were relaxed by a learned potential and then loosely by DFT, which in a few left the potential's cell as it was.", "The formation energy leaves out zero-point energy, which matters with so much hydrogen.", "A label such as H1 counts that element's sites, in the structure's order.", "The formation energy is relative to bcc K, hcp Zn, H₂ molecules, black P (measured enthalpies usually start from red P or else from white P, which lies higher) and O₂ molecules.", "Our list of phases has no other structure of this formula, so none was compared.", "The gap in r²SCAN is typically 20 to 30% too narrow, by our tests."], "values": {"formation_energy_eV_per_atom": -1.873, "energy_above_hull_meV_per_atom": 0, "cohesive_energy_eV_per_atom": 4.48, "band_gap_eV": 5.86, "gap_is_direct": false, "least_direct_gap_eV": 5.88, "density_g_per_cm3": 2.48, "volume_Å3_per_atom": 11.49, "magnetic_order": "none", "dimensions_of_bonding": 3, "is_polar": false, "nearest_neighbours_Å": {"H–O": 0.98, "P–O": 1.5, "Zn–O": 2.08, "K–O": 2.77}, "neighbours": {"K": "10 O at 2.77 to 3.43 Å [2 more O at 3.87 to 3.96 Å]", "Zn": "6 O (4 at 2.08 and 2 at 2.11 Å) [ZnO₆ octahedron, angles 86 to 94°]", "H1": "1 O at 0.98 Å, facing 1 O at 1.78 Å (O–H···O 174°)", "H2 and H3": "1 O at 0.98 to 1.03 Å, facing 1 O at 1.51 to 1.74 Å (O–H···O 173°)", "H4": "1 O at 1.02 Å, facing 1 O at 1.48 Å (O–H···O 176°)", "P1 and P2": "4 O at 1.50 to 1.61 Å", "O1": "2 H at 0.98 Å (106° apart), 1 Zn at 2.11 Å and 1 K at 2.91 Å", "O2": "2 P at 1.61 Å (130° apart) and 1 K at 3.43 Å", "O3": "1 P at 1.50 Å, 1 Zn at 2.08 Å (P–O–Zn 132°) and 2 K at 2.77 and 3.15 Å", "O4": "1 P at 1.50 Å, 1 Zn at 2.08 Å (P–O–Zn 130°) and 1 K at 2.91 Å", "O5": "1 H at 1.51 Å (bonded to another atom), 1 P at 1.51 Å and 1 K at 2.90 Å", "O6": "1 H at 1.48 Å (bonded to another atom), 1 P at 1.50 Å and 1 K at 3.36 Å", "O7": "1 H at 1.03 Å, 1 P at 1.57 Å and 2 K at 2.86 and 3.36 Å", "O8": "1 H at 1.02 Å, 1 P at 1.56 Å and 1 K at 2.77 Å"}, "shortest_distances_of_other_pairs_Å": {"K–P": 3.57, "K–Zn": 3.59}, "lowest_mixture_of_other_formulas": [{"formula": "K(H3PO4)(H2PO4)", "space_group": "P2_1/c", "share_of_atoms": 0.774, "formation_energy_eV_per_atom": -1.794, "structure_is_from": "the Materials Project"}, {"formula": "KZn2(HPO4)(PO4)", "space_group": "P-1", "share_of_atoms": 0.226, "formation_energy_eV_per_atom": -2.144, "structure_is_from": "the Materials Project"}], "energy_above_that_mixture_meV_per_atom": 0}, "measured": ["Measured at 292 K: a = 6.827 Å, b = 7.333 Å, c = 7.570 Å, α = 80.75°, β = 72.55° and γ = 83.44° (Acta Crystallographica E, 2003; COD 2202039). The relaxed volume is 0.1% larger. In the measured cell, the relaxed fractional coordinates put every atom but H within 0.06 Å of its measured place, and every H within 0.24 Å. A measured place of H is often rough, above all where it was found with X-rays, which hardly see H and put it too near the atom that it is bonded to.", "Measured: volume 11.48 Å³/atom (292 K, diffraction)."], "structure": {"cell": {"a": 6.835, "b": 7.364, "c": 7.549, "alpha": 80.39, "beta": 72.46, "gamma": 82.96}, "sites": [["K", "2i", 0.3898, 0.7611, 0.2008], ["Zn", "1a", 0, 0, 0], ["H", "2i", 0.113, 0.3133, 0.7837], ["H", "2i", 0.1278, 0.1747, 0.642], ["H", "2i", 0.2508, 0.4529, 0.0315], ["H", "2i", 0.4477, 0.2259, 0.4266], ["P", "2i", 0.179, 0.2232, 0.2539], ["P", "2i", 0.2502, 0.6873, 0.7409], ["O", "2i", 0.0487, 0.2084, 0.7657], ["O", "2i", 0.0626, 0.7345, 0.6484], ["O", "2i", 0.2079, 0.1046, 0.1027], ["O", "2i", 0.2432, 0.8242, 0.8697], ["O", "2i", 0.2417, 0.488, 0.8317], ["O", "2i", 0.2661, 0.1433, 0.413], ["O", "2i", 0.2671, 0.4153, 0.1639], ["O", "2i", 0.4343, 0.7099, 0.5591]], "relaxed_in": "r²SCAN", "before_relaxation": {"source": "a measured one from the Crystallography Open Database", "space_group": "P-1", "cell": {"a": 6.827, "b": 7.333, "c": 7.57, "alpha": 80.75, "beta": 72.55, "gamma": 83.44}, "sites": [["K", "2i", 0.392, 0.7659, 0.2041], ["Zn", "1a", 0, 0, 0], ["H", "2i", 0.0971, 0.295, 0.7787], ["H", "2i", 0.1116, 0.162, 0.6712], ["H", "2i", 0.2508, 0.4451, 0.0586], ["H", "2i", 0.4832, 0.2262, 0.4225], ["P", "2i", 0.1767, 0.2271, 0.252], ["P", "2i", 0.2511, 0.6897, 0.7417], ["O", "2i", 0.0496, 0.2084, 0.7659], ["O", "2i", 0.0623, 0.7317, 0.6528], ["O", "2i", 0.2064, 0.1074, 0.1033], ["O", "2i", 0.2418, 0.8276, 0.8708], ["O", "2i", 0.2467, 0.4908, 0.8307], ["O", "2i", 0.2624, 0.1501, 0.4093], ["O", "2i", 0.2638, 0.4185, 0.1641], ["O", "2i", 0.4303, 0.7144, 0.5615]]}}, "notes_on_the_results": {"notes": ["DFT reaches this structure both by itself and after a learned potential has taken the relaxation's first steps. No distortion of lower symmetry was looked for, except any that an order of spins or orbitals brings, so the crystal may be unstable against one.", "Through its 6 O, Zn shares corners with 4 P. Through its 4 O, each P shares corners with 1 Zn and 1 P (P–O–P 130°). That count leaves out K.", "The relaxed crystal is itself among the listed phases, one from the Materials Project, and the Materials Project or the COD lists a sample in its space group.", "No moments survive from a start with parallel spins.", "The band gap is indirect, from the zone-boundary point k = (0.5, 0, 0) to Γ. The least direct gap lies at Γ. Here k is in the reciprocal axes of the conventional cell."]}, "run_times": {"relaxation_and_ground_state": ["The learned potential PET-MAD, first guess at the structure, which DFT may not use (31 atoms): 20 s on 4 vCPUs (Intel Xeon).", "r²SCAN single point, 3 runs (31 atoms): from 11 s (36 k-points, spin-polarised) to 15 s (120 k-points) on 16 vCPUs (AMD EPYC), summing to 39 s.", "r²SCAN relaxation, 2 runs (31 atoms): 17 s (36 k-points, 8 steps) and 21 s (3×3×3 k-mesh, 12 steps) on 16 vCPUs (AMD EPYC).", "r²SCAN single point with band energies, 2 runs (31 atoms, 36 k-points): 9 s (bands at 30 k-points) and 20 s (bands at 145 k-points) on 16 vCPUs (AMD EPYC).", "Together these used 30 vCPU-minutes."]}}